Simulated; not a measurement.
{"formula": "La2PdInO6", "space_group": "P2_1/c", "property": "band gap", "method": {"name": "HSE06, without phonons or spin–orbit coupling", "program": "dft", "known_error": "In our one test on a magnet of a 4d or 5d metal HSE06's gap was about 2 eV wider than the measured one, and in 44 magnetic insulators of 3d metals it missed by 0.7 eV on average."}, "notes": ["Whether the gap is direct is judged in the zone of the magnetic cell, which is twice as large as the crystal's primitive cell and folds its bands.", "HSE06 with spin–orbit coupling isn't set up here for magnets.", "Spin–orbit coupling, which is left out, may change this gap.", "The remaining notes are on the crystal's structure and ground state.", "r²SCAN can choose the wrong magnetic order, or give one to a crystal that really has none."], "values": {"band_gap_eV": 1.8, "gap_type": "direct", "least_direct_gap_eV": 1.8, "band_gap_with_spin_orbit_eV": null, "sizes_of_the_largest_moments_within_atomic_spheres_μB": {"Pd": 0.57, "O": 0.12}}, "structure": {"cell": {"a": 5.65, "b": 6.06, "c": 9.756, "beta": 125.12}, "sites": [["La", "4e", 0.2324, 0.0683, 0.7511], ["Pd", "2a", 0, 0, 0], ["In", "2d", 0.5, 0, 0.5], ["O", "4e", 0.1397, 0.1851, 0.4418], ["O", "4e", 0.2497, 0.6895, 0.4495], ["O", "4e", 0.35, 0.0374, 0.2411]], "relaxed_in": "r²SCAN", "starting_structure": "a calculated one from the Alexandria database"}, "ground_state": {"method": "r²SCAN", "program": "dft", "energy_above_hull_meV_per_atom": 61, "band_gap_eV": 0.67, "magnetic_order": "antiferromagnetic"}, "run_times": {"this_property": ["HSE06 single point with band energies (40 atoms, 16 k-points, bands at 6 k-points, spin-polarised): 80 s on 32 vCPUs (AMD EPYC)."]}}